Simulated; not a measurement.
{"what": "the N 1s, Si 2p and O 1s XPS lines at a defect", "defect": "one of the stack's own Si–Si bonds", "passivant": "NH", "place": "1.6 Å into the Si from interface 1, Si(001) under SiO₂", "stack": "SiO₂ on Si(001) (model 3)", "series": ["XPS lines: the passivants of one bond (at Si89–Si104, one of the stack's own Si–Si bonds) in a stack of SiO₂ on Si(001) (model 3), by the passivant"], "model": "The clean cell has 208 atoms and is 10.9 × 10.9 Å in the plane. It repeats 18 Å of Si and 12 Å of amorphous SiO₂, with no vacuum. In the plane the Si has r²SCAN's lattice constant (a = 5.444 Å). The film is one small, fully bonded network of about 2.2 g/cm³, which stands in for the glass. The channel's atoms with one, two and three bonds to O number 2, 5 and 2 at interface 1, and 2, 5 and 0 at interface 2. The cell is one of 48 networks that were annealed by switching bonds under a model of springs, with six H atoms on chosen sorts of site. The learned potential PET-MAD relaxed the lowest, and r²SCAN chose among eight for a low energy, a clean gap, a small field in the channel and a usual density. The cell was aged until 47 anneals and pushes with PET-MAD proposed nothing that r²SCAN put 0.01 eV lower. r²SCAN then relaxed its atoms and its period. A real interface has many local structures, and this is only one. The disorder of so small a cell leaves a built-in field of about 0.5 V/nm in the film, in HSE06, which shifts its levels with depth.", "method": "XPS binding energies by ΔSCF in VASP 6.6.1, with plane waves to 420 eV and PAW potentials, in the screened hybrid HSE06, the meta-GGA r²SCAN and the GGA PBEsol, each self-consistent. A binding energy is the total energy with one core electron taken from one atom, less the ground state's, with the atoms held. The valence electrons relax about the hole. The hole is spherical and has no spin, and the other core electrons are frozen, so there are no multiplets, spin–orbit splittings, satellites or widths. The structures were relaxed beforehand in our DFT code's HSE06. The runs have the one k-point (¼, ¼, ¼). The electron leaves the cell, and the hole's periodic images are removed by this study's own solution of Komsa and Pasquarello's model, with the layers' calculated optical permittivities. That leaves a lone hole at its nearest interface, with the thick layer on each side going on for ever, and with any layer of under 8.5 Å between them as it is. No layer has free carriers. The defect has the lowest form that a search found near its site, from starts that were built by rule or proposed by learned potentials. It's named as it was built, and its bonds show what it became. Only a few of the added and near atoms have a hole. Most near ones were picked for a bond to an added atom or for the largest change of their potential in our DFT code, so they aren't typical. Each charge has the spin that a search for lower electronic states found in our DFT code, and keeps it with the hole. Of the charges that stayed at the defect, those given are up to three that HSE06 has lowest as the Fermi level crosses the gap of Si, with the one at its top, and the neutral one of a bare O vacancy. None under −4 was tried, and those over +4 only for some impurities and added protons. The defect's own images are removed by that model too, with static permittivities, and its cell is lined up with the clean stack at the far atoms. The PAW files are H, N, O and Si_GW. VASP's warning from BRMIX comes once, as a charged cell's run starts from neutral atoms' densities, and is harmless there. Where mixing didn't settle, a run went on by direct minimisation, and any error from FEXCP is that first try's.", "known_errors": "Against measurements, this study's HSE06 values (r²SCAN's at metals) were off on average by 0.32 eV (28.4%) in 55 shifts of atoms at interfaces or defects (with the right sign in 50 of the 51 of 0.3 eV or more), 0.33 eV (12.1%) in 16 shifts between layers (with the right sign in 16 of the 16 of 0.3 eV or more) and 0.42 eV (42% of a typical shift of 1 eV) in 38 lines counted from another element's or from a metal's Fermi level. Our marks are 25% with nine right signs in ten for each of the first two groups, and 0.5 eV for the third. By those, the first misses. Without GeO₂'s values, whose miss led us to change Ge's PAW file, the first group was 0.29 eV (26.6%) off, and the first misses. 49 more measured values have no calculated one. A measured peak's assignment to a bonding is itself often inferred, and some were measured on another shell, as Ga's and Ge's 3d. Of the shifts in the first two groups, Si's 36 were 0.20 eV (10.8%) off; O's 12 were 0.50 eV (32.1%) off. As a test of the frozen core, HSE06's shifts between gas molecules were set against all-electron ΔSCF in PySCF: N 1s was, on average over 5 shifts, 0.07 eV (2%) off; Si 2p was, on average over 5 shifts, 0.26 eV (12%) too large; O 1s was, on average over 15 shifts, 0.02 eV (1%) off. In r²SCAN, a cell of twice the area moved six shifts in three clean stacks by up to 0.04 eV (4% of a shift of 1 eV), and a 4 × 4 mesh of k-points by up to 0.01. A shift between two layers includes this model's interface dipole. Its error can only be judged from the band offsets, which have the functional's own error too. In our DFT code's HSE06 its barrier for holes from Si into amorphous SiO₂, as a mean over its interfaces, is 0.69 eV (15%) under the median of 4 laboratories' measurements. Over this study's defects the size checks average 0.02, 0.03 and 0.07 eV at charges 0, ±1 and ±2 (about 9, 3 and 6% of the initial-state changes), though far-reaching forms have none. At ±3 and ±4, where few have one, the correction for the defect's images averages 0.4 eV (25%). No higher charge has one, so those are the least sure. ", "conventions": "A shift is positive where the binding energy is higher, and counts from a layer's mean line in the clean stack: Si 2p from that of the Si and O 1s from that of the amorphous SiO₂. A mean line is that of the layer's regular inner atoms, with their mean initial state and the mean screening of up to three of them. A shift's initial-state part is that of the core's Kohn–Sham level in the ground state, and its final-state part is the rest, which comes from how the hole is screened. Each binding energy is calculated as a difference from the same line in a gas, and put on an absolute scale by the measured N 1s at 405.56 eV in NH₃ (as given in Huang, J. Chem. Theory Comput., 20, 7990, 2024), Si 2p at 107.3 eV in SiH₄ (as given in Ozaki, arXiv:1607.05544, 2016) and O 1s at 539.9 eV in H₂O (as given in Huang, J. Chem. Theory Comput., 20, 7990, 2024). A shift uses no measured value. The valence edge of Si is its bulk's, at the layer's middle in the clean stack, in each functional's own bands, and a crystal's includes spin–orbit coupling. Its distance from this cell's last filled level is our DFT code's, with r²SCAN's for PBEsol. A measurement from the Fermi level is higher by that level's height over the edge. An IAO charge is an atom's charge in our DFT code's intrinsic atomic orbitals, in HSE06, without the hole. Atoms keep their numbers in the clean stack. A depth counts from the plane that divides two layers, which an interface's own atoms can lie on either side of. Both interfaces are Si(001) under SiO₂. Added atoms follow the last. A change is an atom's binding energy with the defect, less its own in the clean stack. Places in Å count from the defect's centre, with z across the layers.", "mean_lines_of_the_clean_stack": [{"line": "Si 2p", "layer": "Si", "inner_atoms": 72, "of_which_a_hole_counts_in_the_mean": 1, "shift_eV": "the zero", "Si 2p binding energy from the valence edge of Si, eV": {"HSE06": 99.15, "r²SCAN": 99.28, "PBEsol": 99.6}, "standard_deviation_of_their_initial_state_shifts_in_PBEsol_eV": 0.08, "slope_of_the_layer's_initial_state_shifts_along_z_in_PBEsol_eV_per_nm": -0.02, "part of the line that is screening by the other layers, in the continuum model, eV": 0.02}, {"line": "Si 2p", "layer": "amorphous SiO₂", "inner_atoms": 17, "of_which_a_hole_counts_in_the_mean": 3, "shift_eV": {"HSE06": 4.18, "r²SCAN": 4.29, "PBEsol": 3.9}, "Si 2p binding energy from the valence edge of Si, eV": {"HSE06": 103.33, "r²SCAN": 103.57, "PBEsol": 103.5}, "standard_deviation_of_their_initial_state_shifts_in_PBEsol_eV": 0.23, "slope_of_the_layer's_initial_state_shifts_along_z_in_PBEsol_eV_per_nm": 0.71, "part of the line that is screening by the other layers, in the continuum model, eV": -0.23}, {"line": "O 1s", "layer": "amorphous SiO₂", "inner_atoms": 27, "of_which_a_hole_counts_in_the_mean": 3, "shift_eV": "the zero", "O 1s binding energy from the valence edge of Si, eV": {"HSE06": 532.31, "r²SCAN": 532.62, "PBEsol": 532.79}, "standard_deviation_of_their_initial_state_shifts_in_PBEsol_eV": 0.16, "slope_of_the_layer's_initial_state_shifts_along_z_in_PBEsol_eV_per_nm": 0.71, "part of the line that is screening by the other layers, in the continuum model, eV": -0.23}], "the_same_atoms_in_the_clean_stack": [{"atom": "Si89", "place": "2.4 Å into the Si from interface 1", "bonds_angstrom": {"O107": 1.638, "Si83": 2.319, "Si104": 2.341, "Si86": 2.341}, "iao_charge": 0.47, "Si 2p shift, eV": {"HSE06": 0.52, "r²SCAN": 0.53, "PBEsol": 0.45}, "parts_of_PBEsol's_shift_eV": {"initial_state": 0.08, "final_state": 0.37}}, {"atom": "Si104", "place": "0.9 Å into the Si from interface 1", "bonds_angstrom": {"O196": 1.639, "O144": 1.647, "Si96": 2.307, "Si89": 2.341}, "iao_charge": 1.03, "Si 2p shift, eV": {"HSE06": 1.67, "r²SCAN": 1.7, "PBEsol": 1.49}, "parts_of_PBEsol's_shift_eV": {"initial_state": 0.8, "final_state": 0.69}}, {"atom": "O107", "place": "1.6 Å into the Si from interface 1", "bonds_angstrom": {"Si97": 1.618, "Si89": 1.638}, "bond_angles_degrees": [131], "iao_charge": -0.92, "O 1s shift, eV": {"HSE06": -1.6, "r²SCAN": -1.6, "PBEsol": -1.56}, "parts_of_PBEsol's_shift_eV": {"initial_state": -0.23, "final_state": -1.33}}], "with_the_defect": [{"charge": "0", "net_spin_moment_mu_B": 0, "Fermi levels at which our DFT code's HSE06 has it lowest of the charges that stayed at the defect, in eV over the valence edge of Si where that layer comes nearest, in a gap of 1.13 eV": [0.0, 1.13], "place": "1.2 Å into the Si from interface 1", "new_bonds_angstrom": {"Si89–N209": 1.71, "Si104–N209": 1.68, "N209–H210": 1.01}, "broken_bonds_angstrom": {"Si89–Si104": 3.05}, "atoms_with_a_hole": [{"atom": "N209", "which": "added", "place": "1.1 Å into the Si from interface 1", "bonds_angstrom": {"H210": 1.012, "Si104": 1.678, "Si89": 1.707}, "bond_angles_degrees": [111, 116, 128], "iao_charge": -1.05, "N 1s binding energy from the valence edge of Si, eV": {"HSE06": 396.96, "r²SCAN": 397.21, "PBEsol": 397.45}}, {"atom": "Si89", "which": "bonded to the added N", "place": "2.5 Å into the Si from interface 1", "bonds_angstrom": {"O107": 1.638, "N209": 1.707, "Si83": 2.285, "Si86": 2.337}, "iao_charge": 0.94, "Si 2p shift, eV": {"HSE06": 0.98, "r²SCAN": 1.03, "PBEsol": 0.88}, "parts_of_PBEsol's_shift_eV": {"initial_state": 0.27, "final_state": 0.61}, "change_eV": {"HSE06": 0.46, "r²SCAN": 0.5, "PBEsol": 0.43}, "parts_of_PBEsol's_change_eV": {"initial_state": 0.2, "final_state": 0.23}}, {"atom": "Si104", "which": "bonded to the added N", "place": "0.6 Å into the Si from interface 1", "bonds_angstrom": {"O144": 1.637, "O196": 1.639, "N209": 1.678, "Si96": 2.293}, "iao_charge": 1.38, "Si 2p shift, eV": {"HSE06": 1.98, "r²SCAN": 2.05, "PBEsol": 1.79}, "parts_of_PBEsol's_shift_eV": {"initial_state": 0.74, "final_state": 1.05}, "change_eV": {"HSE06": 0.31, "r²SCAN": 0.35, "PBEsol": 0.29}, "parts_of_PBEsol's_change_eV": {"initial_state": -0.07, "final_state": 0.36}}, {"atom": "O107", "which": "2.5 Å from the defect's centre", "place": "1.8 Å into the Si from interface 1", "bonds_angstrom": {"Si97": 1.637, "Si89": 1.638}, "bond_angles_degrees": [129], "iao_charge": -0.92, "O 1s shift, eV": {"HSE06": -1.47, "r²SCAN": -1.47, "PBEsol": -1.43}, "parts_of_PBEsol's_shift_eV": {"initial_state": -0.1, "final_state": -1.33}, "change_eV": {"HSE06": 0.13, "r²SCAN": 0.13, "PBEsol": 0.13}, "parts_of_PBEsol's_change_eV": {"initial_state": 0.13, "final_state": 0.0}}], "near_atoms_angstrom": {"N209": [0.09, -0.14, 0.03], "H210": [0.83, -0.12, 0.72], "Si89": [0.51, 0.77, -1.35], "Si104": [-1.44, -0.52, 0.6], "O107": [1.44, 1.94, -0.68], "O196": [-1.12, -1.35, 1.98], "O144": [-2.39, 0.78, 0.93], "O197": [0.65, 2.02, 1.92], "Si97": [1.11, 2.88, 0.62], "Si96": [-2.43, -1.91, -0.93], "Si83": [1.84, -0.61, -2.6], "O190": [1.16, -2.79, 1.53], "Si86": [-1.03, 2.08, -2.52], "H106": [3.37, 0.43, 1.01], "Si131": [-0.15, -2.56, 2.46], "Si92": [3.07, -1.91, -1.1], "Si101": [-3.42, 1.91, 0.34], "Si99": [1.97, -3.47, 0.28], "Si138": [0.31, 1.95, 3.5], "O192": [0.96, 0.56, 4.05], "Si100": [4.28, -0.5, 0.28], "Si103": [-3.72, -3.03, 0.68], "Si73": [0.43, 3.49, -3.73]}, "PBEsol's initial-state changes of the near atoms' lines, with no hole, eV": {"Si89 2p": 0.2, "Si104 2p": -0.07, "O107 1s": 0.13, "O196 1s": -0.06, "O144 1s": -0.02, "O197 1s": 0.14, "Si97 2p": 0.11, "Si96 2p": -0.02, "Si83 2p": -0.23, "O190 1s": 0.15, "Si86 2p": 0.03, "Si131 2p": 0.01, "Si92 2p": 0.01, "Si101 2p": 0.02, "Si99 2p": 0.11, "Si138 2p": 0.15, "O192 1s": 0.11, "Si100 2p": 0.06, "Si103 2p": -0.03, "Si73 2p": 0.04}}], "agreement_of_the_functionals_on_the_changes": {"margin": 0.1, "all methods": {"on_each_atom's_sign": {"agree": 3, "disagree": 0}, "on_each_pair's_order": {"agree": 3, "disagree": 0}}, "r²SCAN against HSE06": {"on_each_atom's_sign": {"agree": 3, "disagree": 0}, "on_each_pair's_order": {"agree": 3, "disagree": 0}, "mean_difference": 0.0267, "mean_absolute_difference_as_percent_of_the_mean_size": 8.9, "mean_absolute_difference_in_changes_between_atoms_as_percent_of_their_mean_size": 12.1}, "PBEsol against HSE06": {"on_each_atom's_sign": {"agree": 3, "disagree": 0}, "on_each_pair's_order": {"agree": 3, "disagree": 0}, "mean_difference": -0.0167, "mean_absolute_difference_as_percent_of_the_mean_size": 5.6, "mean_absolute_difference_in_changes_between_atoms_as_percent_of_their_mean_size": 9.1}}, "median minutes for one hole on 32 CPUs, with each functional starting from the last one's orbitals": {"PBEsol": 2.2, "r²SCAN": 3.1, "HSE06": 10.7}, "run_times": ["single points of the ground state in VASP, in PBEsol, then r²SCAN, then HSE06, 2 runs (208 to 210 atoms): 871 to 1,495 s each on 32 vCPUs (AMD EPYC, Intel Xeon).", "single points with a core hole in VASP, in PBEsol, then r²SCAN, then HSE06, 14 runs (208 to 210 atoms): 757 to 1,220 s each on 32 vCPUs (AMD EPYC, Intel Xeon)."]}